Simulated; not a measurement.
{"formula": "ScAlF6", "space_group": "Fm-3m", "property": "Seebeck coefficient against doping and temperature", "of": {"carriers": "electrons"}, "method": {"name": "Boltzmann equation at a constant relaxation time, on HSE06's bands with spin–orbit coupling, as our own script fitted them to its levels and r²SCAN's", "program": "The DFT code and BoltzTraP2 26.3.1", "known_error": "In our only tests with gaps over 1 eV in r²SCAN, on three oxides and TiCoSb, whose gaps reach 2.2 eV, it fell short of all 14 measured coefficients, typically by a third."}, "notes": ["BoltzTraP2 interpolated the bands from 54 k-points that symmetry leaves distinct, and misses further points near the edges by about 1 meV.", "Each mass is that of one parabolic band with as many electrons and the same conductivity or Seebeck coefficient.", "While one sign of carrier conducts, the coefficient depends on how the relaxation time changes with energy, and not on its length. The second set of values has scattering in proportion to the density of states, which in doped crystals missed measurements by more, nearly always falling short, and sometimes had the wrong sign.", "Doping only moves the Fermi level in the static crystal's bands, which is crude at 10²¹ per cm³. Phonon drag and polarons are left out, and whether the crystal can be so doped or so heated isn't calculated.", "The remaining notes are on the crystal's structure and ground state.", "The gap of a halide in r²SCAN is typically 25 to 35% too narrow, by our tests."], "caution": "Some of these results are doubtful; see the notes after them.", "structure": {"cell": {"a": 7.626}, "sites": [["Sc", "4a", 0, 0, 0], ["Al", "4b", 0.5, 0.5, 0.5], ["F", "24e", 0.2636, 0, 0]], "relaxed_in": "r²SCAN", "starting_structure": "a calculated one, made by putting other elements into a structure from the Materials Project or the Crystallography Open Database and relaxing it with the learned potential PET-OMat"}, "values": {"net_doping_per_cm3": [1e+18, 1e+19, 1e+20, 1e+21], "seebeck_coefficient_microvolt_per_K": {"300 K": [-871, -673, -474, -276], "600 K": [-909, -710, -512, -313], "900 K": [-923, -724, -526, -326]}, "seebeck_coefficient_with_scattering_by_density_of_states_microvolt_per_K": {"300 K": [-843, -645, -446, -250], "600 K": [-896, -697, -499, -300], "900 K": [-915, -717, -518, -319]}, "conductivity_over_relaxation_time_1e18_per_ohm_m_s": {"300 K": [0.0023, 0.023, 0.23, 2.2], "600 K": [0.0014, 0.014, 0.14, 1.4], "900 K": [0.001, 0.01, 0.1, 1.0]}, "fermi_level_above_the_conduction_band_bottom_eV": {"300 K": [-0.21, -0.15, -0.09, -0.03], "600 K": [-0.47, -0.35, -0.23, -0.11], "900 K": [-0.74, -0.56, -0.38, -0.2]}, "conductivity_mass_in_electron_masses": {"300 K": [12, 12, 12, 13], "600 K": [20, 20, 20, 20], "900 K": [28, 28, 28, 28]}, "seebeck_mass_in_electron_masses": {"300 K": [19, 19, 19, 18], "600 K": [12, 12, 12, 12], "900 K": [9.3, 9.3, 9.2, 9.0]}, "highest_power_factor_over_relaxation_time_1e10_W_per_m_K2_s": {"300 K": 17, "600 K": 14, "900 K": 11}, "doping_at_that_power_factor_per_cm3": {"300 K": 1e+21, "600 K": 1e+21, "900 K": 1e+21}, "seebeck_coefficient_at_that_power_factor_microvolt_per_K": {"300 K": -276, "600 K": -313, "900 K": -326}, "gap_of_these_bands_eV": 9.2}, "ground_state": {"method": "r²SCAN", "program": "dft", "energy_above_hull_meV_per_atom": 0, "magnetic_order": "none"}, "notes_on_the_results": {"notes": ["The electrons are so heavy that they may hop rather than move in bands, which the calculation assumes.", "The bands are r²SCAN's, corrected by a fit to HSE06's own levels at 54 k-points. Near the edges the fit misses a point that is left out of it by about 2 meV, on average.", "The bands have a gap of 9.20 eV, against a gap of 7.32 eV in r²SCAN with spin–orbit coupling.", "Within 0.3 eV of their bottom, the conduction bands have minima at Γ (one valley, shared by 2 bands) and at Γ (one valley, 0.02 eV higher).", "The highest power factor is sought among the dopings of 10¹⁷ to 10²¹ per cm³ that give the coefficient the carriers' own sign, and leave the Fermi level within 0.5 eV of the gap. At 300, 600 and 900 K it is still rising at one of those limits."]}, "run_times": {"this_property": ["r²SCAN+SOC single point with band energies, 2 runs (8 atoms, 5×5×5 k-mesh): 7 s (bands at 8 k-points) and 12 s (bands at 20 k-points) on 4 vCPUs (AMD EPYC).", "r²SCAN+SOC single point with band energies (8 atoms, 5×5×5 k-mesh, bands at 54 k-points): 5 s on 16 vCPUs (AMD EPYC).", "Gaussian-process model of a hybrid's correction to the bands, 3 runs: 1 to 2 s each on 4 vCPUs, summing to 5 s.", "HSE06+SOC single point with band energies, 2 runs (8 atoms, 4×4×4 k-mesh, light settings): 32 s (bands at 26 k-points) and 32 s (bands at 20 k-points) on 16 vCPUs (AMD EPYC).", "BoltzTraP2, band interpolation and Boltzmann transport (8 atoms, 12 bands, 54 irreducible k-points): 11 s on 4 vCPUs (AMD EPYC).", "BoltzTraP2, band interpolation and search for valleys (8 atoms, 12 bands, 54 irreducible k-points): 3 s on 4 vCPUs (AMD EPYC).", "Together these used 21 vCPU-minutes."]}}